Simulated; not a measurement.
{"formula": "CaTaO2N", "space_group": "Pmc2_1", "property": "relaxed structure and ground state", "method": {"name": "r²SCAN+D4", "program": "dft", "in_general": "The crystal is relaxed with density functional theory in a plane-wave PAW code, using r²SCAN+D4, with spin. That is r²SCAN, a meta-GGA functional, with the D4 correction for dispersion forces. DFT starts from a learned potential's guess (PET-MAD or PET-OMat) where that lies near the starting structure, and from the starting structure too where the guess goes far. A few collinear magnetic orders are tried wherever a moment survives, and the relaxation keeps the starting symmetry unless such an order lowers it. All this is at 0 K, for perfectly ordered crystals, without zero-point energy, spin–orbit coupling or a Hubbard U. D4 adds an attraction between pairs of atoms, whose strength goes by their elements, their numbers of neighbours and their estimated charges, and a term for triples. For many elements the pairs' strength can change abruptly with the number of neighbours, which put steps of up to 40 meV per atom in the energies of their measured crystals as we scaled the cells. Such steps turned up with Be, Na, Mg, K, Ca, Cr, Mn, Fe, Co, Ni, Rb, Sr, Tc, Ru, Pd, In, Sn, Cs, Ba, Eu, Re, Os, Tl and Pb, though seldom with some of them. Smaller ones, of up to about 7 meV per atom, also turned up with some of the other elements, most often Mo and W.", "caveats": ["The real crystal has O and N mixed. This is an ordered model of it."]}, "notes": ["The dispersion term of r²SCAN+D4 can change abruptly with an atom's number of neighbours. As we scaled measured crystals' cells, this put steps of up to 25 meV per atom in the energies of some with Ca. We didn't check this crystal or its elements' references for such a step. One could make its cell and energy wrong."], "values": {"volume_Å3_per_atom": 12.19, "density_g_per_cm3": 7.27, "formation_energy_eV_per_atom": -2.716, "band_gap_eV": 1.99, "least_direct_gap_eV": 2.03, "magnetic_order": "none"}, "structure": {"cell": {"a": 7.775, "b": 5.546, "c": 5.655}, "sites": [["Ca", "2a", 0, 0.235, 0], ["Ca", "2b", 0.5, 0.2569, 0.0836], ["Ta", "4c", 0.2543, 0.2646, 0.5471], ["O", "2a", 0, 0.3298, 0.5495], ["O", "2b", 0.5, 0.1522, 0.5035], ["O", "4c", 0.2029, 0.0382, 0.2367], ["N", "4c", 0.2958, 0.4638, 0.8173]], "relaxed_in": "r²SCAN+D4", "starting_structure": "a calculated one from the Materials Project", "before_relaxation": {"space_group": "Pmc2_1", "cell": {"a": 7.858, "b": 5.597, "c": 5.715}, "sites": [["Ca", "2a", 0, 0.2321, 0], ["Ca", "2b", 0.5, 0.2577, 0.0868], ["Ta", "4c", 0.2541, 0.2654, 0.5494], ["O", "2a", 0, 0.332, 0.5555], ["O", "2b", 0.5, 0.1533, 0.5084], ["O", "4c", 0.202, 0.0376, 0.2414], ["N", "4c", 0.296, 0.4643, 0.8212]]}}, "notes_on_the_results": {"notes": ["Relaxed CaTaO₂N: space group Pmc2_1, 20 atoms in the primitive cell, 12.19 Å³ per atom, 7.27 g/cm³", "Neighbours: Ca1 has 8 O (6 at 2.34 to 2.65 and 2 at 3.15 Å) and 2 N at 2.82 Å [2 more N at 3.36 Å]. Ca2 has 4 O (1 at 2.31, 1 at 2.44 and 2 at 2.75 Å) and 4 N (2 at 2.47 and 2 at 2.58 Å) [2 more O at 3.31 to 3.33 Å]. Ta has 2 N at 1.91 and 2.02 Å and 4 O at 2.01 to 2.19 Å [TaN₂O₄ octahedron, angles 84 to 97°]. O1 has 2 Ta at 2.01 Å (159° apart) and 4 Ca (1 at 2.43, 1 at 2.60 and 2 at 3.15 Å). O2 has 2 Ta at 2.02 Å (141° apart) and 2 Ca at 2.31 and 2.44 Å. O3 has 2 Ta at 2.03 and 2.19 Å and 3 Ca (1 at 2.34, 1 at 2.65 and 1 at 2.75 Å). N has 2 Ta at 1.91 and 2.02 Å (157° apart) and 3 Ca (1 at 2.47, 1 at 2.58 and 1 at 2.82 Å). The shortest Ca–Ta distance is 3.24 Å, Ta–Ta 3.82 Å and Ca–Ca 3.85 Å.", "Formation energy: −2.716 eV per atom, from fcc Ca (space group Fm-3m), bcc Ta (space group Im-3m), O₂ molecules and N₂ molecules.", "Magnetism: no moments survive from a start with parallel spins.", "Band gap (r²SCAN+D4): 1.99 eV, indirect, from the zone-boundary point k = (0.5, 0, 0) to Γ. The least direct gap is 2.03 eV, at Γ. Here k is in the reciprocal axes of the conventional cell."]}, "run_times": {"this_calculation": ["The learned potential PET-MAD, first guess at the structure, which DFT may not use (20 atoms): 10 s on 4 vCPUs (AMD EPYC).", "r²SCAN+D4 single point, 2 runs (20 atoms): 18 s (36 k-points, spin-polarised) and 23 s (150 k-points) on 4 vCPUs (AMD EPYC).", "r²SCAN+D4 relaxation (20 atoms, 36 k-points, 7 steps): 18 s on 4 vCPUs (AMD EPYC).", "r²SCAN+D4 single point with band energies (20 atoms, 36 k-points, bands at 71 k-points): 23 s on 16 vCPUs (AMD EPYC).", "r²SCAN+D4 single point with band energies, 2 runs (20 atoms, 36 k-points): 10 s (bands at 6 k-points) and 17 s (bands at 24 k-points) on 4 vCPUs (AMD EPYC).", "Together these used 13 vCPU-minutes."]}}